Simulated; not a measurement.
{"material": "amorphous Al₀.₇Nb₀.₃O₁.₈ on 4H-SiC", "family": "amorphous insulators on GaN and silicon carbide", "design": {"channel": "4H-SiC", "host": "Al", "guest": "Nb", "share": 0.3, "nitrogen": 0}, "what": "one periodic stack of amorphous Al₀.₇Nb₀.₃O₁.₈ and 4H-SiC(0001), with two interfaces", "formula": "Al28Nb12C120H24O84Si120", "method": "Quenched from the melt with the learned potential PET-MAD, and partly relaxed in r²SCAN with the channel's inner planes held. The barriers use this stack's line-up, HSE06 edges for the channel, and dielectric-dependent PBE0 edges for the vibrating glass. The channel is two mirrored halves, whose backs are capped with hydrogen and face each other across a gap.", "check_against_measurements": {"summary": "Barriers for holes were compared with 18 photoemission values from three groups, mostly of simple oxides on GaN. A change of insulator within one group's values was 0.63 eV off, against 1.03 eV for predicting no change, but among the metal oxides alone it was hardly better than predicting no change. Barriers for electrons failed the same check (1.6 eV off, no better than no change), and oxynitrides, the interface's own dipole and the other properties are unchecked.", "properties": {"barrier for holes": {"bar": "missed, with an error in a change of 0.63 eV, where 0.5 was allowed and predicting no change gives 1.03", "least_change_taken_as_resolved": "0.65 eV"}}, "failed": {"barrier for electrons": "an error in a change of 1.63 eV, against a bar of 0.50 and 1.60 for predicting no change"}}, "known_limit": "Against 12 measured cases on GaN and SiC, ten of this method's conduction edges were within about 0.8 eV, as often high as low. MgO's was about 3 eV too low, and that of an oxide of Al and Ti 1.5 eV too high. So a change in the barrier for electrons between insulators was no better than predicting none.", "caveats": ["By our own rule, a cell is partly crystallised if its cations' strongest Bragg peak is over half a perfect crystal's. Glassy ones have 0.15 to 0.4 of it, and some lie between.", "The hybrid's gaps of these glasses can miss those of real films by about 2 eV either way. Silica's is 9.9 eV against a measured 8.9 (Afanas'ev and Stesmans, 2000), and MgO's barriers on GaN are 2.3 eV for holes and 0.1 for electrons, against a measured 1.2 and 2.8 (Supardan and colleagues, 2019)."], "against_photoemission": "This very pair wasn't compared. In the check's Al₂O₃ on 4H-SiC, the insulator's conduction edge over the channel's valence edge is 0.82 eV below one group's measured value, and the barrier for holes is 0.71 eV above one group's measured value. This design may miss by another amount.", "quench_ps": 13.8, "partly_crystallised": false, "strongest_bragg_peak_of_the_cations": 0.221, "barriers_ev": {"electrons": 0.734, "holes": 2.125}, "r2scan_gap_at_one_k_point_ev": 1.915, "largest_force_left_ev_angstrom": 0.055, "structure_from_learned_potential": {"lattice_angstrom": [[9.228, 5.328, 0.0], [-9.228, 5.328, 0.0], [0.0, 0.0, 45.527]], "sites_fractional": [["Si", 0.0001, 0.5023, 0.6023], ["Si", 0.1699, 0.8337, 0.6024], ["Si", 0.0102, 0.0103, 0.6055], ["Si", 0.1703, 0.3371, 0.6006], ["Si", 0.3291, 0.6649, 0.603], ["Si", 0.3365, 0.1661, 0.6017], ["Si", 0.5004, 0.5043, 0.6017], ["Si", 0.6679, 0.8468, 0.6039], ["Si", 0.4987, 0.0005, 0.5997], ["Si", 0.6724, 0.3411, 0.6021], ["Si", 0.8339, 0.6731, 0.6024], ["Si", 0.837, 0.1725, 0.6012], ["C", 0.166, 0.6667, 0.5881], ["C", 0.3331, 0.0003, 0.5871], ["C", 0.1717, 0.1704, 0.5881], ["C", 0.3361, 0.5044, 0.5877], ["C", 0.497, 0.8325, 0.5883], ["C", 0.5029, 0.3367, 0.5889], ["C", 0.6666, 0.6744, 0.5892], ["C", 0.84, 0.0057, 0.5895], ["C", 0.6678, 0.1705, 0.5881], ["C", 0.8361, 0.5055, 0.5879], ["C", 0.0036, 0.8391, 0.5902], ["C", 0.0024, 0.3375, 0.588], ["Si", 0.1664, 0.6665, 0.5468], ["Si", 0.3327, 0.9997, 0.5462], ["Si", 0.1671, 0.1666, 0.5468], ["Si", 0.3342, 0.5012, 0.5465], ["Si", 0.4992, 0.8323, 0.5468], ["Si", 0.5005, 0.3339, 0.5469], ["Si", 0.6665, 0.6686, 0.5473], ["Si", 0.835, 0.0006, 0.5475], ["Si", 0.6669, 0.1677, 0.5465], ["Si", 0.834, 0.501, 0.5467], ["Si", 0.0006, 0.8347, 0.5477], ["Si", 0.0002, 0.334, 0.5466], ["C", 0.1667, 0.5, 0.5329], ["C", 0.3333, 0.8333, 0.5329], ["C", 0.1667, 1.0, 0.5329], ["C", 0.3333, 0.3333, 0.5329], ["C", 0.5, 0.6667, 0.5329], ["C", 0.5, 0.1667, 0.5329], ["C", 0.6667, 0.5, 0.5329], ["C", 0.8333, 0.8333, 0.5329], ["C", 0.6667, 1.0, 0.5329], ["C", 0.8333, 0.3333, 0.5329], ["C", 0.0, 0.6667, 0.5329], ["C", 0.0, 0.1667, 0.5329], ["Si", 0.1667, 0.5, 0.4913], ["Si", 0.3333, 0.8333, 0.4913], ["Si", 0.1667, 1.0, 0.4913], ["Si", 0.3333, 0.3333, 0.4913], ["Si", 0.5, 0.6667, 0.4913], ["Si", 0.5, 0.1667, 0.4913], ["Si", 0.6667, 0.5, 0.4913], ["Si", 0.8333, 0.8333, 0.4913], ["Si", 0.6667, 1.0, 0.4913], ["Si", 0.8333, 0.3333, 0.4913], ["Si", 0.0, 0.6667, 0.4913], ["Si", 0.0, 0.1667, 0.4913], ["C", 0.1667, 0.6667, 0.4775], ["C", 0.3333, 0.0, 0.4775], ["C", 0.1667, 0.1667, 0.4775], ["C", 0.3333, 0.5, 0.4775], ["C", 0.5, 0.8333, 0.4775], ["C", 0.5, 0.3333, 0.4775], ["C", 0.6667, 0.6667, 0.4775], ["C", 0.8333, 0.0, 0.4775], ["C", 0.6667, 0.1667, 0.4775], ["C", 0.8333, 0.5, 0.4775], ["C", 0.0, 0.8333, 0.4775], ["C", 0.0, 0.3333, 0.4775], ["Si", 0.1667, 0.6667, 0.436], ["Si", 0.3333, 0.0, 0.436], ["Si", 0.1667, 0.1667, 0.436], ["Si", 0.3333, 0.5, 0.436], ["Si", 0.5, 0.8333, 0.436], ["Si", 0.5, 0.3333, 0.436], ["Si", 0.6667, 0.6667, 0.436], ["Si", 0.8333, 0.0, 0.436], ["Si", 0.6667, 0.1667, 0.436], ["Si", 0.8333, 0.5, 0.436], ["Si", 0.0, 0.8333, 0.436], ["Si", 0.0, 0.3333, 0.436], ["C", 1.0, 0.5, 0.4223], ["C", 0.1667, 0.8333, 0.4223], ["C", 0.0, 0.0, 0.4223], ["C", 0.1667, 0.3333, 0.4223], ["C", 0.3333, 0.6667, 0.4223], ["C", 0.3333, 0.1667, 0.4223], ["C", 0.5, 0.5, 0.4223], ["C", 0.6667, 0.8333, 0.4223], ["C", 0.5, 1.0, 0.4223], ["C", 0.6667, 0.3333, 0.4223], ["C", 0.8333, 0.6667, 0.4223], ["C", 0.8333, 0.1667, 0.4223], ["Si", 1.0, 0.5, 0.3807], ["Si", 0.1667, 0.8333, 0.3807], ["Si", 0.0, 0.0, 0.3807], ["Si", 0.1667, 0.3333, 0.3807], ["Si", 0.3333, 0.6667, 0.3807], ["Si", 0.3333, 0.1667, 0.3807], ["Si", 0.5, 0.5, 0.3807], ["Si", 0.6667, 0.8333, 0.3807], ["Si", 0.5, 1.0, 0.3807], ["Si", 0.6667, 0.3333, 0.3807], ["Si", 0.8333, 0.6667, 0.3807], ["Si", 0.8333, 0.1667, 0.3807], ["C", 0.1667, 0.6667, 0.3669], ["C", 0.3333, 0.0, 0.3669], ["C", 0.1667, 0.1667, 0.3669], ["C", 0.3333, 0.5, 0.3669], ["C", 0.5, 0.8333, 0.3669], ["C", 0.5, 0.3333, 0.3669], ["C", 0.6667, 0.6667, 0.3669], ["C", 0.8333, 0.0, 0.3669], ["C", 0.6667, 0.1667, 0.3669], ["C", 0.8333, 0.5, 0.3669], ["C", 0.0, 0.8333, 0.3669], ["C", 0.0, 0.3333, 0.3669], ["H", 0.1667, 0.6667, 0.3434], ["H", 0.3333, 0.0, 0.3434], ["H", 0.1667, 0.1667, 0.3434], ["H", 0.3333, 0.5, 0.3434], ["H", 0.5, 0.8333, 0.3434], ["H", 0.5, 0.3333, 0.3434], ["H", 0.6667, 0.6667, 0.3434], ["H", 0.8333, 0.0, 0.3434], ["H", 0.6667, 0.1667, 0.3434], ["H", 0.8333, 0.5, 0.3434], ["H", 0.0, 0.8333, 0.3434], ["H", 0.0, 0.3333, 0.3434], ["Si", 0.9996, 0.5009, 0.0016], ["Si", 0.161, 0.834, 0.9995], ["Si", 0.9981, 0.0003, 0.0018], ["Si", 0.1645, 0.3327, 0.9995], ["Si", 0.3266, 0.6646, 0.0004], ["Si", 0.3401, 0.1676, 0.9981], ["Si", 0.5088, 0.505, 0.9963], ["Si", 0.6557, 0.8327, 0.9979], ["Si", 0.4944, 0.9999, 0.0018], ["Si", 0.6688, 0.3337, 0.9998], ["Si", 0.8323, 0.6673, 0.0013], ["Si", 0.8327, 0.1664, 0.0015], ["C", 0.1644, 0.6684, 0.0144], ["C", 0.329, 0.9996, 0.0143], ["C", 0.1692, 0.1683, 0.0124], ["C", 0.3347, 0.4992, 0.0114], ["C", 0.4936, 0.8317, 0.0142], ["C", 0.5029, 0.3371, 0.0126], ["C", 0.6656, 0.6707, 0.013], ["C", 0.8282, 0.9976, 0.0134], ["C", 0.6656, 0.1661, 0.0141], ["C", 0.8322, 0.5002, 0.0142], ["C", 0.997, 0.8342, 0.0148], ["C", 0.9999, 0.3326, 0.0148], ["Si", 0.1667, 0.6676, 0.0555], ["Si", 0.3322, 0.9998, 0.0553], ["Si", 0.1679, 0.1674, 0.0548], ["Si", 0.334, 0.4995, 0.0544], ["Si", 0.4988, 0.8327, 0.0554], ["Si", 0.5006, 0.3345, 0.0544], ["Si", 0.666, 0.6674, 0.0547], ["Si", 0.8317, 0.9988, 0.0553], ["Si", 0.6665, 0.1668, 0.0556], ["Si", 0.8327, 0.4998, 0.0555], ["Si", 0.9996, 0.8335, 0.0558], ["Si", 0.0003, 0.3331, 0.0558], ["C", 0.1667, 0.5, 0.069], ["C", 0.3333, 0.8333, 0.069], ["C", 0.1667, 1.0, 0.069], ["C", 0.3333, 0.3333, 0.069], ["C", 0.5, 0.6667, 0.069], ["C", 0.5, 0.1667, 0.069], ["C", 0.6667, 0.5, 0.069], ["C", 0.8333, 0.8333, 0.069], ["C", 0.6667, 1.0, 0.069], ["C", 0.8333, 0.3333, 0.069], ["C", 0.0, 0.6667, 0.069], ["C", 0.0, 0.1667, 0.069], ["Si", 0.1667, 0.5, 0.1106], ["Si", 0.3333, 0.8333, 0.1106], ["Si", 0.1667, 1.0, 0.1106], ["Si", 0.3333, 0.3333, 0.1106], ["Si", 0.5, 0.6667, 0.1106], ["Si", 0.5, 0.1667, 0.1106], ["Si", 0.6667, 0.5, 0.1106], ["Si", 0.8333, 0.8333, 0.1106], ["Si", 0.6667, 1.0, 0.1106], ["Si", 0.8333, 0.3333, 0.1106], ["Si", 0.0, 0.6667, 0.1106], ["Si", 0.0, 0.1667, 0.1106], ["C", 0.1667, 0.6667, 0.1245], ["C", 0.3333, 0.0, 0.1245], ["C", 0.1667, 0.1667, 0.1245], ["C", 0.3333, 0.5, 0.1245], ["C", 0.5, 0.8333, 0.1245], ["C", 0.5, 0.3333, 0.1245], ["C", 0.6667, 0.6667, 0.1245], ["C", 0.8333, 0.0, 0.1245], ["C", 0.6667, 0.1667, 0.1245], ["C", 0.8333, 0.5, 0.1245], ["C", 0.0, 0.8333, 0.1245], ["C", 0.0, 0.3333, 0.1245], ["Si", 0.1667, 0.6667, 0.1659], ["Si", 0.3333, 0.0, 0.1659], ["Si", 0.1667, 0.1667, 0.1659], ["Si", 0.3333, 0.5, 0.1659], ["Si", 0.5, 0.8333, 0.1659], ["Si", 0.5, 0.3333, 0.1659], ["Si", 0.6667, 0.6667, 0.1659], ["Si", 0.8333, 0.0, 0.1659], ["Si", 0.6667, 0.1667, 0.1659], ["Si", 0.8333, 0.5, 0.1659], ["Si", 0.0, 0.8333, 0.1659], ["Si", 0.0, 0.3333, 0.1659], ["C", 1.0, 0.5, 0.1796], ["C", 0.1667, 0.8333, 0.1796], ["C", 0.0, 0.0, 0.1796], ["C", 0.1667, 0.3333, 0.1796], ["C", 0.3333, 0.6667, 0.1796], ["C", 0.3333, 0.1667, 0.1796], ["C", 0.5, 0.5, 0.1796], ["C", 0.6667, 0.8333, 0.1796], ["C", 0.5, 1.0, 0.1796], ["C", 0.6667, 0.3333, 0.1796], ["C", 0.8333, 0.6667, 0.1796], ["C", 0.8333, 0.1667, 0.1796], ["Si", 1.0, 0.5, 0.2212], ["Si", 0.1667, 0.8333, 0.2212], ["Si", 0.0, 0.0, 0.2212], ["Si", 0.1667, 0.3333, 0.2212], ["Si", 0.3333, 0.6667, 0.2212], ["Si", 0.3333, 0.1667, 0.2212], ["Si", 0.5, 0.5, 0.2212], ["Si", 0.6667, 0.8333, 0.2212], ["Si", 0.5, 1.0, 0.2212], ["Si", 0.6667, 0.3333, 0.2212], ["Si", 0.8333, 0.6667, 0.2212], ["Si", 0.8333, 0.1667, 0.2212], ["C", 0.1667, 0.6667, 0.2351], ["C", 0.3333, 0.0, 0.2351], ["C", 0.1667, 0.1667, 0.2351], ["C", 0.3333, 0.5, 0.2351], ["C", 0.5, 0.8333, 0.2351], ["C", 0.5, 0.3333, 0.2351], ["C", 0.6667, 0.6667, 0.2351], ["C", 0.8333, 0.0, 0.2351], ["C", 0.6667, 0.1667, 0.2351], ["C", 0.8333, 0.5, 0.2351], ["C", 0.0, 0.8333, 0.2351], ["C", 0.0, 0.3333, 0.2351], ["H", 0.1667, 0.6667, 0.2586], ["H", 0.3333, 0.0, 0.2586], ["H", 0.1667, 0.1667, 0.2586], ["H", 0.3333, 0.5, 0.2586], ["H", 0.5, 0.8333, 0.2586], ["H", 0.5, 0.3333, 0.2586], ["H", 0.6667, 0.6667, 0.2586], ["H", 0.8333, 0.0, 0.2586], ["H", 0.6667, 0.1667, 0.2586], ["H", 0.8333, 0.5, 0.2586], ["H", 0.0, 0.8333, 0.2586], ["H", 0.0, 0.3333, 0.2586], ["O", 0.1708, 0.0805, 0.764], ["O", 0.5227, 0.8411, 0.7851], ["O", 0.1719, 0.4995, 0.6901], ["Al", 0.7939, 0.2744, 0.94], ["O", 0.2918, 0.7689, 0.8157], ["Al", 0.4984, 0.9742, 0.7658], ["O", 0.3697, 0.4108, 0.8825], ["O", 0.6883, 0.3685, 0.6386], ["O", 0.193, 0.8291, 0.6381], ["O", 0.6348, 0.7675, 0.8236], ["Al", 0.1658, 0.6649, 0.6627], ["O", 0.6877, 0.6454, 0.7868], ["O", 0.9958, 0.0051, 0.9651], ["O", 0.4349, 0.2067, 0.9071], ["O", 0.2931, 0.8141, 0.6857], ["Al", 0.1642, 0.9094, 0.7668], ["O", 0.9082, 0.2617, 0.8249], ["O", 0.1847, 0.3472, 0.6357], ["O", 0.3146, 0.6625, 0.9637], ["O", 0.1024, 0.2636, 0.7285], ["O", 0.2805, 0.2999, 0.6818], ["O", 0.6597, 0.2587, 0.8468], ["O", 0.5236, 0.0819, 0.6854], ["Al", 0.9851, 0.8439, 0.946], ["O", 0.8465, 0.1698, 0.9648], ["O", 0.9696, 0.0896, 0.9114], ["O", 0.665, 0.8911, 0.6382], ["Nb", 0.1032, 0.7483, 0.8224], ["Al", 0.2511, 0.9046, 0.7126], ["Nb", 0.55, 0.2494, 0.8143], ["Al", 0.192, 0.0958, 0.8307], ["Nb", 0.675, 0.0577, 0.6626], ["O", 0.3366, 0.1426, 0.6376], ["Nb", 0.605, 0.4562, 0.76], ["O", 0.8227, 0.778, 0.6981], ["Al", 0.8991, 0.0942, 0.8246], ["O", 0.1794, 0.9495, 0.8088], ["O", 0.841, 0.6734, 0.9651], ["Al", 0.642, 0.1936, 0.7156], ["Nb", 0.1895, 0.8111, 0.9034], ["O", 0.413, 0.6913, 0.8628], ["O", 0.8125, 0.7402, 0.8666], ["O", 0.1415, 0.3274, 0.9621], ["O", 0.6391, 0.7846, 0.7418], ["O", 0.9044, 0.6814, 0.8248], ["Al", 0.6965, 0.6145, 0.9369], ["Al", 0.1351, 0.4864, 0.9438], ["Al", 0.2928, 0.5211, 0.877], ["Al", 0.1039, 0.4002, 0.8167], ["O", 0.3286, 0.9377, 0.7488], ["Al", 0.8502, 0.4303, 0.6674], ["O", 0.0934, 0.0121, 0.8622], ["O", 0.8147, 0.6631, 0.6377], ["O", 0.1729, 0.7987, 0.863], ["Al", 0.6811, 0.8192, 0.7823], ["O", 0.3681, 0.1675, 0.9634], ["O", 0.7247, 0.9812, 0.692], ["Al", 0.8442, 0.3831, 0.8318], ["O", 0.6348, 0.072, 0.7416], ["O", 0.2438, 0.0244, 0.6865], ["O", 0.0918, 0.1721, 0.8156], ["Al", 0.7877, 0.5679, 0.8746], ["O", 0.3116, 0.6103, 0.743], ["O", 0.5433, 0.5249, 0.9609], ["Al", 0.9916, 0.1572, 0.9458], ["O", 0.8451, 0.9963, 0.7909], ["O", 0.486, 0.9958, 0.9657], ["O", 0.9999, 0.5066, 0.6389], ["Al", 0.6637, 0.5186, 0.6541], ["Al", 0.7249, 0.6635, 0.827], ["Al", 0.3529, 0.9832, 0.661], ["O", 0.786, 0.2665, 0.6878], ["O", 0.1009, 0.917, 0.9141], ["Al", 0.1995, 0.1302, 0.6631], ["O", 0.4938, 0.0005, 0.6358], ["Nb", 0.487, 0.3367, 0.878], ["O", 0.9795, 0.4727, 0.7458], ["O", 0.8368, 0.0025, 0.8576], ["O", 0.0413, 0.628, 0.9109], ["Nb", 0.9244, 0.9394, 0.884], ["O", 0.7541, 0.4018, 0.7969], ["O", 0.892, 0.4823, 0.8668], ["O", 0.3811, 0.2078, 0.8424], ["O", 0.8274, 0.7902, 0.9218], ["O", 0.3034, 0.6416, 0.6393], ["O", 0.0197, 0.5221, 0.8114], ["O", 0.0936, 0.3474, 0.7771], ["O", 0.5014, 0.5004, 0.6388], ["Nb", 0.8986, 0.669, 0.711], ["O", 0.0046, 0.4939, 0.9665], ["Nb", 0.3103, 0.4743, 0.6682], ["O", 0.6433, 0.1598, 0.921], ["Al", 0.0268, 0.4686, 0.8893], ["O", 0.0411, 0.0359, 0.6409], ["O", 0.4818, 0.4868, 0.7388], ["Al", 0.5028, 0.1599, 0.9407], ["O", 0.2169, 0.5343, 0.9096], ["O", 0.3042, 0.5141, 0.8139], ["O", 0.1333, 0.833, 0.9645], ["O", 0.4695, 0.6172, 0.6897], ["O", 0.0745, 0.8258, 0.7281], ["Al", 0.9259, 0.5397, 0.7764], ["Al", 0.4763, 0.6406, 0.7278], ["O", 0.1233, 0.4405, 0.8587], ["Nb", 0.1322, 0.4478, 0.736], ["O", 0.9179, 0.003, 0.7379], ["Al", 0.4628, 0.8345, 0.9479], ["O", 0.0013, 0.6065, 0.6856], ["O", 0.6784, 0.3207, 0.9638], ["O", 0.8293, 0.1861, 0.637], ["O", 0.6183, 0.8298, 0.9627], ["O", 0.8208, 0.5834, 0.748], ["O", 0.065, 0.7278, 0.7787], ["O", 0.7366, 0.4981, 0.6868], ["O", 0.3724, 0.8542, 0.9174], ["O", 0.6359, 0.4899, 0.8476], ["Al", 0.7741, 0.8921, 0.7164], ["O", 0.4775, 0.3482, 0.7906], ["Nb", 0.4249, 0.7061, 0.8219], ["Nb", 0.0379, 0.1396, 0.7642], ["O", 0.6671, 0.4954, 0.9054], ["O", 0.6072, 0.3133, 0.7368], ["O", 0.9601, 0.3491, 0.9206], ["O", 0.5013, 0.0829, 0.7962]]}, "structure_after_r2scan": {"lattice_angstrom": [[9.228, 5.328, 0.0], [-9.228, 5.328, 0.0], [0.0, 0.0, 45.527]], "sites_fractional": [["Si", 0.9995, 0.4997, 0.6017], ["Si", 0.1699, 0.8319, 0.6017], ["Si", 0.0106, 0.0071, 0.6054], ["Si", 0.1703, 0.3346, 0.6009], ["Si", 0.3288, 0.6615, 0.6029], ["Si", 0.3369, 0.1633, 0.6017], ["Si", 0.5007, 0.5011, 0.6017], ["Si", 0.6679, 0.8425, 0.6034], ["Si", 0.4996, 0.9984, 0.5995], ["Si", 0.6723, 0.3378, 0.6018], ["Si", 0.8337, 0.6701, 0.6023], ["Si", 0.8363, 0.169, 0.601], ["C", 0.1661, 0.6647, 0.588], ["C", 0.3339, 0.9984, 0.587], ["C", 0.172, 0.1684, 0.5883], ["C", 0.3363, 0.5017, 0.5879], ["C", 0.4971, 0.83, 0.5883], ["C", 0.5028, 0.3339, 0.5889], ["C", 0.6666, 0.6716, 0.5891], ["C", 0.8399, 0.0028, 0.5894], ["C", 0.668, 0.1682, 0.588], ["C", 0.8358, 0.5031, 0.5877], ["C", 0.0032, 0.8364, 0.59], ["C", 0.0021, 0.3347, 0.5881], ["Si", 0.1665, 0.6661, 0.5467], ["Si", 0.3329, 0.9994, 0.5461], ["Si", 0.1673, 0.1664, 0.5469], ["Si", 0.3343, 0.5008, 0.5466], ["Si", 0.4989, 0.8316, 0.5468], ["Si", 0.5003, 0.3333, 0.5469], ["Si", 0.6663, 0.6681, 0.5472], ["Si", 0.8352, 0.0001, 0.5474], ["Si", 0.6669, 0.1674, 0.5465], ["Si", 0.8339, 0.5006, 0.5466], ["Si", 0.0004, 0.8341, 0.5476], ["Si", 0.0002, 0.3335, 0.5466], ["C", 0.1667, 0.5, 0.5329], ["C", 0.3333, 0.8333, 0.5329], ["C", 0.1667, 1.0, 0.5329], ["C", 0.3333, 0.3333, 0.5329], ["C", 0.5, 0.6667, 0.5329], ["C", 0.5, 0.1667, 0.5329], ["C", 0.6667, 0.5, 0.5329], ["C", 0.8333, 0.8333, 0.5329], ["C", 0.6667, 1.0, 0.5329], ["C", 0.8333, 0.3333, 0.5329], ["C", 0.0, 0.6667, 0.5329], ["C", 0.0, 0.1667, 0.5329], ["Si", 0.1667, 0.5, 0.4913], ["Si", 0.3333, 0.8333, 0.4913], ["Si", 0.1667, 1.0, 0.4913], ["Si", 0.3333, 0.3333, 0.4913], ["Si", 0.5, 0.6667, 0.4913], ["Si", 0.5, 0.1667, 0.4913], ["Si", 0.6667, 0.5, 0.4913], ["Si", 0.8333, 0.8333, 0.4913], ["Si", 0.6667, 1.0, 0.4913], ["Si", 0.8333, 0.3333, 0.4913], ["Si", 0.0, 0.6667, 0.4913], ["Si", 0.0, 0.1667, 0.4913], ["C", 0.1667, 0.6667, 0.4775], ["C", 0.3333, 0.0, 0.4775], ["C", 0.1667, 0.1667, 0.4775], ["C", 0.3333, 0.5, 0.4775], ["C", 0.5, 0.8333, 0.4775], ["C", 0.5, 0.3333, 0.4775], ["C", 0.6667, 0.6667, 0.4775], ["C", 0.8333, 0.0, 0.4775], ["C", 0.6667, 0.1667, 0.4775], ["C", 0.8333, 0.5, 0.4775], ["C", 0.0, 0.8333, 0.4775], ["C", 0.0, 0.3333, 0.4775], ["Si", 0.1667, 0.6667, 0.436], ["Si", 0.3333, 0.0, 0.436], ["Si", 0.1667, 0.1667, 0.436], ["Si", 0.3333, 0.5, 0.436], ["Si", 0.5, 0.8333, 0.436], ["Si", 0.5, 0.3333, 0.436], ["Si", 0.6667, 0.6667, 0.436], ["Si", 0.8333, 0.0, 0.436], ["Si", 0.6667, 0.1667, 0.436], ["Si", 0.8333, 0.5, 0.436], ["Si", 0.0, 0.8333, 0.436], ["Si", 0.0, 0.3333, 0.436], ["C", 1.0, 0.5, 0.4223], ["C", 0.1667, 0.8333, 0.4223], ["C", 0.0, 0.0, 0.4223], ["C", 0.1667, 0.3333, 0.4223], ["C", 0.3333, 0.6667, 0.4223], ["C", 0.3333, 0.1667, 0.4223], ["C", 0.5, 0.5, 0.4223], ["C", 0.6667, 0.8333, 0.4223], ["C", 0.5, 1.0, 0.4223], ["C", 0.6667, 0.3333, 0.4223], ["C", 0.8333, 0.6667, 0.4223], ["C", 0.8333, 0.1667, 0.4223], ["Si", 1.0, 0.5, 0.3807], ["Si", 0.1667, 0.8333, 0.3807], ["Si", 0.0, 0.0, 0.3807], ["Si", 0.1667, 0.3333, 0.3807], ["Si", 0.3333, 0.6667, 0.3807], ["Si", 0.3333, 0.1667, 0.3807], ["Si", 0.5, 0.5, 0.3807], ["Si", 0.6667, 0.8333, 0.3807], ["Si", 0.5, 1.0, 0.3807], ["Si", 0.6667, 0.3333, 0.3807], ["Si", 0.8333, 0.6667, 0.3807], ["Si", 0.8333, 0.1667, 0.3807], ["C", 0.1667, 0.6667, 0.3669], ["C", 0.3333, 0.0, 0.3669], ["C", 0.1667, 0.1667, 0.3669], ["C", 0.3333, 0.5, 0.3669], ["C", 0.5, 0.8333, 0.3669], ["C", 0.5, 0.3333, 0.3669], ["C", 0.6667, 0.6667, 0.3669], ["C", 0.8333, 0.0, 0.3669], ["C", 0.6667, 0.1667, 0.3669], ["C", 0.8333, 0.5, 0.3669], ["C", 0.0, 0.8333, 0.3669], ["C", 0.0, 0.3333, 0.3669], ["H", 0.1667, 0.6667, 0.3434], ["H", 0.3333, 0.0, 0.3434], ["H", 0.1667, 0.1667, 0.3434], ["H", 0.3333, 0.5, 0.3434], ["H", 0.5, 0.8333, 0.3434], ["H", 0.5, 0.3333, 0.3434], ["H", 0.6667, 0.6667, 0.3434], ["H", 0.8333, 0.0, 0.3434], ["H", 0.6667, 0.1667, 0.3434], ["H", 0.8333, 0.5, 0.3434], ["H", 0.0, 0.8333, 0.3434], ["H", 0.0, 0.3333, 0.3434], ["Si", 0.996, 0.4968, 0.001], ["Si", 0.1595, 0.831, 0.9993], ["Si", 0.9975, 0.9993, 0.001], ["Si", 0.1643, 0.33, 0.9996], ["Si", 0.3253, 0.661, 0.0005], ["Si", 0.3403, 0.166, 0.9979], ["Si", 0.5072, 0.5026, 0.9968], ["Si", 0.6547, 0.8302, 0.9979], ["Si", 0.4948, 0.999, 0.0013], ["Si", 0.6671, 0.3323, 0.0007], ["Si", 0.8315, 0.6659, 0.0015], ["Si", 0.8321, 0.1633, 0.0016], ["C", 0.1621, 0.6646, 0.0137], ["C", 0.3284, 0.997, 0.0139], ["C", 0.1687, 0.1661, 0.0122], ["C", 0.3338, 0.497, 0.0116], ["C", 0.4923, 0.8299, 0.0139], ["C", 0.5014, 0.3353, 0.013], ["C", 0.665, 0.6689, 0.0131], ["C", 0.8276, 0.9951, 0.0133], ["C", 0.6653, 0.1643, 0.0142], ["C", 0.8319, 0.499, 0.0143], ["C", 0.9968, 0.8333, 0.0146], ["C", 0.9993, 0.3311, 0.0145], ["Si", 0.166, 0.6668, 0.0553], ["Si", 0.332, 0.9992, 0.0551], ["Si", 0.1678, 0.1669, 0.0547], ["Si", 0.3338, 0.499, 0.0545], ["Si", 0.4984, 0.8325, 0.0553], ["Si", 0.5002, 0.3341, 0.0547], ["Si", 0.6661, 0.6673, 0.0548], ["Si", 0.8315, 0.9981, 0.0551], ["Si", 0.6663, 0.1662, 0.0556], ["Si", 0.8329, 0.4997, 0.0556], ["Si", 0.9995, 0.8336, 0.0556], ["Si", 0.0001, 0.333, 0.0556], ["C", 0.1667, 0.5, 0.069], ["C", 0.3333, 0.8333, 0.069], ["C", 0.1667, 1.0, 0.069], ["C", 0.3333, 0.3333, 0.069], ["C", 0.5, 0.6667, 0.069], ["C", 0.5, 0.1667, 0.069], ["C", 0.6667, 0.5, 0.069], ["C", 0.8333, 0.8333, 0.069], ["C", 0.6667, 1.0, 0.069], ["C", 0.8333, 0.3333, 0.069], ["C", 0.0, 0.6667, 0.069], ["C", 0.0, 0.1667, 0.069], ["Si", 0.1667, 0.5, 0.1106], ["Si", 0.3333, 0.8333, 0.1106], ["Si", 0.1667, 1.0, 0.1106], ["Si", 0.3333, 0.3333, 0.1106], ["Si", 0.5, 0.6667, 0.1106], ["Si", 0.5, 0.1667, 0.1106], ["Si", 0.6667, 0.5, 0.1106], ["Si", 0.8333, 0.8333, 0.1106], ["Si", 0.6667, 1.0, 0.1106], ["Si", 0.8333, 0.3333, 0.1106], ["Si", 0.0, 0.6667, 0.1106], ["Si", 0.0, 0.1667, 0.1106], ["C", 0.1667, 0.6667, 0.1245], ["C", 0.3333, 0.0, 0.1245], ["C", 0.1667, 0.1667, 0.1245], ["C", 0.3333, 0.5, 0.1245], ["C", 0.5, 0.8333, 0.1245], ["C", 0.5, 0.3333, 0.1245], ["C", 0.6667, 0.6667, 0.1245], ["C", 0.8333, 0.0, 0.1245], ["C", 0.6667, 0.1667, 0.1245], ["C", 0.8333, 0.5, 0.1245], ["C", 0.0, 0.8333, 0.1245], ["C", 0.0, 0.3333, 0.1245], ["Si", 0.1667, 0.6667, 0.1659], ["Si", 0.3333, 0.0, 0.1659], ["Si", 0.1667, 0.1667, 0.1659], ["Si", 0.3333, 0.5, 0.1659], ["Si", 0.5, 0.8333, 0.1659], ["Si", 0.5, 0.3333, 0.1659], ["Si", 0.6667, 0.6667, 0.1659], ["Si", 0.8333, 0.0, 0.1659], ["Si", 0.6667, 0.1667, 0.1659], ["Si", 0.8333, 0.5, 0.1659], ["Si", 0.0, 0.8333, 0.1659], ["Si", 0.0, 0.3333, 0.1659], ["C", 1.0, 0.5, 0.1796], ["C", 0.1667, 0.8333, 0.1796], ["C", 0.0, 0.0, 0.1796], ["C", 0.1667, 0.3333, 0.1796], ["C", 0.3333, 0.6667, 0.1796], ["C", 0.3333, 0.1667, 0.1796], ["C", 0.5, 0.5, 0.1796], ["C", 0.6667, 0.8333, 0.1796], ["C", 0.5, 1.0, 0.1796], ["C", 0.6667, 0.3333, 0.1796], ["C", 0.8333, 0.6667, 0.1796], ["C", 0.8333, 0.1667, 0.1796], ["Si", 1.0, 0.5, 0.2212], ["Si", 0.1667, 0.8333, 0.2212], ["Si", 0.0, 0.0, 0.2212], ["Si", 0.1667, 0.3333, 0.2212], ["Si", 0.3333, 0.6667, 0.2212], ["Si", 0.3333, 0.1667, 0.2212], ["Si", 0.5, 0.5, 0.2212], ["Si", 0.6667, 0.8333, 0.2212], ["Si", 0.5, 1.0, 0.2212], ["Si", 0.6667, 0.3333, 0.2212], ["Si", 0.8333, 0.6667, 0.2212], ["Si", 0.8333, 0.1667, 0.2212], ["C", 0.1667, 0.6667, 0.2351], ["C", 0.3333, 0.0, 0.2351], ["C", 0.1667, 0.1667, 0.2351], ["C", 0.3333, 0.5, 0.2351], ["C", 0.5, 0.8333, 0.2351], ["C", 0.5, 0.3333, 0.2351], ["C", 0.6667, 0.6667, 0.2351], ["C", 0.8333, 0.0, 0.2351], ["C", 0.6667, 0.1667, 0.2351], ["C", 0.8333, 0.5, 0.2351], ["C", 0.0, 0.8333, 0.2351], ["C", 0.0, 0.3333, 0.2351], ["H", 0.1667, 0.6667, 0.2586], ["H", 0.3333, 0.0, 0.2586], ["H", 0.1667, 0.1667, 0.2586], ["H", 0.3333, 0.5, 0.2586], ["H", 0.5, 0.8333, 0.2586], ["H", 0.5, 0.3333, 0.2586], ["H", 0.6667, 0.6667, 0.2586], ["H", 0.8333, 0.0, 0.2586], ["H", 0.6667, 0.1667, 0.2586], ["H", 0.8333, 0.5, 0.2586], ["H", 0.0, 0.8333, 0.2586], ["H", 0.0, 0.3333, 0.2586], ["O", 0.1801, 0.06, 0.7648], ["O", 0.5322, 0.8286, 0.7875], ["O", 0.1716, 0.4732, 0.693], ["Al", 0.808, 0.2889, 0.9426], ["O", 0.2958, 0.7514, 0.8158], ["Al", 0.5027, 0.9562, 0.7667], ["O", 0.3641, 0.4168, 0.8879], ["O", 0.6892, 0.3636, 0.6383], ["O", 0.1928, 0.8274, 0.6376], ["O", 0.6333, 0.736, 0.8252], ["Al", 0.1631, 0.6657, 0.66], ["O", 0.7, 0.6287, 0.788], ["O", 0.995, 0.0034, 0.9643], ["O", 0.4363, 0.2049, 0.9077], ["O", 0.2931, 0.8037, 0.6844], ["Al", 0.1711, 0.889, 0.767], ["O", 0.9193, 0.2427, 0.8241], ["O", 0.1831, 0.3446, 0.6361], ["O", 0.3101, 0.6541, 0.9634], ["O", 0.1151, 0.2436, 0.7299], ["O", 0.2857, 0.2908, 0.6813], ["O", 0.6653, 0.2148, 0.8408], ["O", 0.5268, 0.0641, 0.6865], ["Al", 0.9819, 0.8404, 0.946], ["O", 0.8461, 0.1666, 0.965], ["O", 0.9776, 0.0743, 0.9106], ["O", 0.6644, 0.8819, 0.6382], ["Nb", 0.105, 0.7248, 0.8226], ["Al", 0.2557, 0.8921, 0.7123], ["Nb", 0.5339, 0.2208, 0.8167], ["Al", 0.1913, 0.07, 0.8324], ["Nb", 0.678, 0.044, 0.6627], ["O", 0.3377, 0.1364, 0.6376], ["Nb", 0.616, 0.4374, 0.7613], ["O", 0.8248, 0.7678, 0.6993], ["Al", 0.9044, 0.0729, 0.825], ["O", 0.1814, 0.9267, 0.8101], ["O", 0.839, 0.6703, 0.9653], ["Al", 0.6484, 0.1765, 0.7164], ["Nb", 0.1706, 0.7655, 0.905], ["O", 0.4162, 0.6894, 0.8648], ["O", 0.8123, 0.7118, 0.8681], ["O", 0.1448, 0.3263, 0.962], ["O", 0.6431, 0.7714, 0.7431], ["O", 0.9086, 0.6581, 0.8265], ["Al", 0.6927, 0.6101, 0.9379], ["Al", 0.1372, 0.4806, 0.9447], ["Al", 0.2874, 0.5246, 0.8788], ["Al", 0.1104, 0.3825, 0.8173], ["O", 0.3325, 0.9127, 0.7484], ["Al", 0.8504, 0.4196, 0.6672], ["O", 0.0856, 0.9797, 0.8623], ["O", 0.8142, 0.6589, 0.6376], ["O", 0.1717, 0.7643, 0.8651], ["Al", 0.6867, 0.7975, 0.7839], ["O", 0.3733, 0.1676, 0.9634], ["O", 0.7371, 0.9762, 0.6925], ["Al", 0.8417, 0.3544, 0.8286], ["O", 0.6409, 0.0555, 0.7427], ["O", 0.2482, 0.0157, 0.6868], ["O", 0.0967, 0.1486, 0.8164], ["Al", 0.8116, 0.552, 0.8806], ["O", 0.3203, 0.5884, 0.745], ["O", 0.539, 0.5215, 0.9614], ["Al", 0.9884, 0.1597, 0.943], ["O", 0.8504, 0.9717, 0.7922], ["O", 0.4914, 0.9968, 0.9649], ["O", 0.9994, 0.5039, 0.6383], ["Al", 0.6655, 0.513, 0.6541], ["Al", 0.7277, 0.635, 0.8292], ["Al", 0.3571, 0.9774, 0.6609], ["O", 0.7871, 0.2565, 0.6879], ["O", 0.0893, 0.88, 0.9129], ["Al", 0.2008, 0.1195, 0.6633], ["O", 0.4973, 0.9978, 0.6358], ["Nb", 0.483, 0.3438, 0.8808], ["O", 0.9861, 0.4503, 0.7464], ["O", 0.8313, 0.9791, 0.8576], ["O", 0.9738, 0.5887, 0.9063], ["Nb", 0.918, 0.916, 0.8841], ["O", 0.7604, 0.3885, 0.7956], ["O", 0.8736, 0.4374, 0.8644], ["O", 0.3761, 0.192, 0.8452], ["O", 0.8195, 0.7846, 0.9223], ["O", 0.2999, 0.6353, 0.6393], ["O", 0.0268, 0.5028, 0.8111], ["O", 0.1058, 0.3286, 0.7783], ["O", 0.5028, 0.4955, 0.6387], ["Nb", 0.9014, 0.6575, 0.7109], ["O", 0.9925, 0.4799, 0.9649], ["Nb", 0.3099, 0.4642, 0.6687], ["O", 0.6622, 0.1828, 0.9209], ["Al", 0.0061, 0.4391, 0.8884], ["O", 0.0429, 0.0298, 0.6408], ["O", 0.5022, 0.4775, 0.739], ["Al", 0.5132, 0.1672, 0.9408], ["O", 0.1973, 0.5598, 0.9092], ["O", 0.3091, 0.4973, 0.8176], ["O", 0.1286, 0.8227, 0.9642], ["O", 0.4711, 0.6063, 0.6904], ["O", 0.08, 0.812, 0.7281], ["Al", 0.9309, 0.5195, 0.7758], ["Al", 0.4841, 0.6242, 0.7285], ["O", 0.1207, 0.4229, 0.8608], ["Nb", 0.1409, 0.4276, 0.737], ["O", 0.9243, 0.9883, 0.7392], ["Al", 0.4602, 0.8309, 0.9481], ["O", 0.0067, 0.5966, 0.6856], ["O", 0.6796, 0.3233, 0.9648], ["O", 0.8264, 0.1786, 0.6369], ["O", 0.6147, 0.8241, 0.9626], ["O", 0.8291, 0.5673, 0.7475], ["O", 0.0678, 0.7084, 0.7791], ["O", 0.7413, 0.4917, 0.6864], ["O", 0.3635, 0.844, 0.9181], ["O", 0.6319, 0.4574, 0.8498], ["Al", 0.7772, 0.8829, 0.718], ["O", 0.4847, 0.3345, 0.7917], ["Nb", 0.4309, 0.6916, 0.8237], ["Nb", 0.0487, 0.1211, 0.7655], ["O", 0.6621, 0.488, 0.9072], ["O", 0.6135, 0.2953, 0.7374], ["O", 0.9718, 0.3283, 0.9214], ["O", 0.4824, 0.0626, 0.7949]]}, "definitions": "The barrier for holes is the channel's valence edge less the insulator's, and that for electrons is the insulator's conduction edge less the channel's. By our own rule, the glass's valence edge passes over one filled level for every 20 anions, which in oxides usually puts it 0.2 to 0.7 eV under the highest, and with nitrogen can put it further. Its conduction edge passes over up to as many empty levels that are spread over fewer than ten atoms.", "run_times": ["r²SCAN and HSE06 on the channel's crystal (8 atoms): 8 s on 16 vCPUs (Intel Xeon).", "melt, quench and vibrations of the glass with PET-MAD, 6 runs (112 atoms): 2,189 to 4,916 s each on 4 vCPUs (AMD EPYC).", "r²SCAN relaxation of the glass in the DFT code, 6 runs (112 atoms): 214 to 673 s each on 16 vCPUs (AMD EPYC, Intel Xeon).", "levels of the glass in the DFT code, once with HSE06 and twice with dielectric-dependent PBE0, 6 runs (112 atoms): 176 to 560 s each on 16 vCPUs (AMD EPYC, Intel Xeon).", "melt and quench of the insulator on the channel with PET-MAD, 10 runs (292 atoms): 1,236 to 1,705 s each on 16 vCPUs (AMD EPYC, Intel Xeon).", "r²SCAN relaxation of the stack in the DFT code, 10 runs (388 atoms): 157 to 416 s each on 16 vCPUs (AMD EPYC, Intel Xeon)."]}